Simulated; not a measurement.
{"formula": "Cd5TeSe4", "space_group": "P3m1", "property": "infrared spectrum", "method": {"name": "r²SCAN+rVV10, from the harmonic vibrations at Γ and the Born charges, with the response to a field in r²SCAN", "program": "dft", "known_error": "In our tests of r²SCAN on 200 measured infrared and Raman lines of 41 crystals, half of the frequencies were within 1.6% and nine in ten within 7%, soft ones worst, but no intensity was compared with a measurement."}, "notes": ["By symmetry, the optical modes are 19A1 + 19E, seen in both Raman and infrared spectra.", "Only a few kinds of bond are examined in naming a mode's motion, so it may also stretch others.", "The lines are at their harmonic, transverse frequencies. Stability away from Γ wasn't calculated. Intensities are areas, averaged over directions and for a mole of the formula as it's written. A relative one has the largest as 100. Brackets give the direction of the field that is absorbed. Only the main shares of the kinetic energy are given.", "The remaining notes are on the crystal's structure and ground state.", "The ground state's band edges weren't searched for again with spin–orbit coupling, so its gap with that may be too wide. The ground state's two gaps alone don't show whether spin–orbit coupling has inverted the bands.", "With spin–orbit coupling a gap in r²SCAN+rVV10 is usually too narrow, unless the bands are inverted, so it needn't be nearer the real one than the gap without."], "caution": "Some of these results are doubtful; see the notes after them.", "values": {"infrared_active_lines": 38, "strongest_line_cm-1": 165, "its_intensity_km_per_mol": 599, "total_intensity_km_per_mol": 1486, "highest_polar_longitudinal_frequency_cm-1": 202, "lines": [{"frequency_cm-1": 13, "symmetry": "E (⊥ c)", "relative_intensity": 0, "raman_active": true, "kinetic_energy": "Cd 56%, Se 30%"}, {"frequency_cm-1": 13, "symmetry": "E (⊥ c)", "relative_intensity": 0, "raman_active": true, "kinetic_energy": "Cd 56%, Se 29%, Te 16%"}, {"frequency_cm-1": 21, "symmetry": "E (⊥ c)", "relative_intensity": 0, "raman_active": true, "kinetic_energy": "Cd 55%, Te 25%, Se 20%"}, {"frequency_cm-1": 23, "symmetry": "E (⊥ c)", "relative_intensity": 0, "raman_active": true, "kinetic_energy": "Cd 59%, Se 33%"}, {"frequency_cm-1": 26, "symmetry": "E (⊥ c)", "relative_intensity": 0, "raman_active": true, "kinetic_energy": "Cd 59%, Se 22%, Te 19%"}, {"frequency_cm-1": 28, "symmetry": "E (⊥ c)", "relative_intensity": 0, "raman_active": true, "kinetic_energy": "Cd 61%, Se 32%"}, {"frequency_cm-1": 30, "symmetry": "E (⊥ c)", "relative_intensity": 0, "raman_active": true, "kinetic_energy": "Cd 63%, Se 36%"}, {"frequency_cm-1": 32, "symmetry": "E (⊥ c)", "relative_intensity": 0, "raman_active": true, "kinetic_energy": "Cd 64%, Se 35%"}, {"frequency_cm-1": 33, "symmetry": "E (⊥ c)", "relative_intensity": 0, "raman_active": true, "kinetic_energy": "Cd 65%, Se 35%"}, {"frequency_cm-1": 35, "symmetry": "A1 (∥ c)", "relative_intensity": 0, "raman_active": true, "kinetic_energy": "Cd 56%, Se 29%"}, {"frequency_cm-1": 35, "symmetry": "A1 (∥ c)", "relative_intensity": 0, "raman_active": true, "kinetic_energy": "Cd 58%, Se 33%"}, {"frequency_cm-1": 66, "symmetry": "A1 (∥ c)", "relative_intensity": 0, "raman_active": true, "kinetic_energy": "Cd 58%, Se 22%, Te 21%"}, {"frequency_cm-1": 69, "symmetry": "A1 (∥ c)", "relative_intensity": 0, "raman_active": true, "kinetic_energy": "Cd 63%, Se 34%"}, {"frequency_cm-1": 92, "symmetry": "A1 (∥ c)", "relative_intensity": 0, "raman_active": true, "kinetic_energy": "Cd 66%, Se 23%"}, {"frequency_cm-1": 96, "symmetry": "A1 (∥ c)", "relative_intensity": 0, "raman_active": true, "kinetic_energy": "Cd 70%, Se 28%"}, {"frequency_cm-1": 112, "symmetry": "A1 (∥ c)", "relative_intensity": 0, "raman_active": true, "kinetic_energy": "Cd 76%, Se 18%"}, {"frequency_cm-1": 113, "symmetry": "A1 (∥ c)", "relative_intensity": 0, "raman_active": true, "kinetic_energy": "Cd 78%, Se 19%"}, {"frequency_cm-1": 120, "symmetry": "A1 (∥ c)", "relative_intensity": 0, "raman_active": true, "kinetic_energy": "Cd 82%"}, {"frequency_cm-1": 153, "symmetry": "A1 (∥ c)", "relative_intensity": 44, "raman_active": true, "kinetic_energy": "Te 48%, Cd 39%", "motion": "stretches Cd–Te"}, {"frequency_cm-1": 153, "symmetry": "E (⊥ c)", "relative_intensity": 3, "raman_active": true, "kinetic_energy": "Cd 51%, Te 49%", "motion": "stretches Cd–Te"}, {"frequency_cm-1": 153, "symmetry": "E (⊥ c)", "relative_intensity": 21, "raman_active": true, "kinetic_energy": "Cd 51%, Te 49%", "motion": "stretches Cd–Te"}, {"frequency_cm-1": 165, "symmetry": "E (⊥ c)", "relative_intensity": 100, "raman_active": true, "kinetic_energy": "Se 59%, Cd 41%", "motion": "stretches Cd–Se"}, {"frequency_cm-1": 165, "symmetry": "A1 (∥ c)", "relative_intensity": 0, "raman_active": true, "kinetic_energy": "Te 52%, Cd 41%", "motion": "stretches Cd–Te"}, {"frequency_cm-1": 165, "symmetry": "E (⊥ c)", "relative_intensity": 3, "raman_active": true, "kinetic_energy": "Se 60%, Cd 40%", "motion": "stretches Cd–Se"}, {"frequency_cm-1": 165, "symmetry": "E (⊥ c)", "relative_intensity": 6, "raman_active": true, "kinetic_energy": "Se 61%, Cd 39%", "motion": "stretches Cd–Se"}, {"frequency_cm-1": 166, "symmetry": "E (⊥ c)", "relative_intensity": 24, "raman_active": true, "kinetic_energy": "Se 62%, Cd 38%", "motion": "stretches Cd–Se"}, {"frequency_cm-1": 166, "symmetry": "E (⊥ c)", "relative_intensity": 0, "raman_active": true, "kinetic_energy": "Se 62%, Cd 38%", "motion": "stretches Cd–Se"}, {"frequency_cm-1": 167, "symmetry": "E (⊥ c)", "relative_intensity": 2, "raman_active": true, "kinetic_energy": "Se 63%, Cd 36%", "motion": "stretches Cd–Se"}, {"frequency_cm-1": 168, "symmetry": "E (⊥ c)", "relative_intensity": 0, "raman_active": true, "kinetic_energy": "Se 64%, Cd 36%", "motion": "stretches Cd–Se"}, {"frequency_cm-1": 168, "symmetry": "E (⊥ c)", "relative_intensity": 0, "raman_active": true, "kinetic_energy": "Se 65%, Cd 35%", "motion": "stretches Cd–Se"}, {"frequency_cm-1": 172, "symmetry": "A1 (∥ c)", "relative_intensity": 43, "raman_active": true, "kinetic_energy": "Se 56%, Cd 33%", "motion": "stretches Cd–Se"}, {"frequency_cm-1": 188, "symmetry": "A1 (∥ c)", "relative_intensity": 0, "raman_active": true, "kinetic_energy": "Se 81%, Cd 19%", "motion": "stretches Cd–Se"}, {"frequency_cm-1": 190, "symmetry": "A1 (∥ c)", "relative_intensity": 0, "raman_active": true, "kinetic_energy": "Se 76%, Cd 24%", "motion": "stretches Cd–Se"}, {"frequency_cm-1": 193, "symmetry": "A1 (∥ c)", "relative_intensity": 0, "raman_active": true, "kinetic_energy": "Se 70%, Cd 30%", "motion": "stretches Cd–Se"}, {"frequency_cm-1": 197, "symmetry": "A1 (∥ c)", "relative_intensity": 0, "raman_active": true, "kinetic_energy": "Se 65%, Cd 35%", "motion": "stretches Cd–Se"}, {"frequency_cm-1": 199, "symmetry": "A1 (∥ c)", "relative_intensity": 0, "raman_active": true, "kinetic_energy": "Se 62%, Cd 37%", "motion": "stretches Cd–Se"}, {"frequency_cm-1": 200, "symmetry": "A1 (∥ c)", "relative_intensity": 0, "raman_active": true, "kinetic_energy": "Se 60%, Cd 39%", "motion": "stretches Cd–Se"}, {"frequency_cm-1": 201, "symmetry": "A1 (∥ c)", "relative_intensity": 0, "raman_active": true, "kinetic_energy": "Se 59%, Cd 40%", "motion": "stretches Cd–Se"}]}, "structure": {"cell": {"a": 4.374, "c": 35.711}, "sites": [["Cd", "1a", 0, 0, 0], ["Cd", "1a", 0, 0, 0.1949], ["Cd", "1a", 0, 0, 0.3898], ["Cd", "1a", 0, 0, 0.5847], ["Cd", "1a", 0, 0, 0.7922], ["Cd", "1b", "1/3", "2/3", 0.0975], ["Cd", "1b", "1/3", "2/3", 0.2923], ["Cd", "1b", "1/3", "2/3", 0.4872], ["Cd", "1b", "1/3", "2/3", 0.6817], ["Cd", "1b", "1/3", "2/3", 0.8895], ["Te", "1a", 0, 0, 0.7133], ["Te", "1a", 0, 0, 0.921], ["Se", "1a", 0, 0, 0.1207], ["Se", "1a", 0, 0, 0.3155], ["Se", "1a", 0, 0, 0.5104], ["Se", "1b", "1/3", "2/3", 0.0233], ["Se", "1b", "1/3", "2/3", 0.2181], ["Se", "1b", "1/3", "2/3", 0.413], ["Se", "1b", "1/3", "2/3", 0.6078], ["Se", "1b", "1/3", "2/3", 0.8156]], "relaxed_in": "r²SCAN+rVV10", "starting_structure": "a calculated one from the Alexandria database"}, "ground_state": {"method": "r²SCAN+rVV10", "program": "dft", "energy_above_hull_meV_per_atom": 12, "magnetic_order": "none"}, "notes_on_the_results": {"notes": ["The Born charges, as means over directions and each element's atoms, are 2.21 for Cd, −1.97 for Te and −2.27 for Se.", "The lowest vibration at Γ, at 13 cm⁻¹, is too near zero to tell whether the crystal would distort.", "Spin–orbit coupling more than halves the gap in r²SCAN+rVV10, so these values, which leave it out, may be far off.", "The remaining notes are on the crystal's structure and ground state.", "In r²SCAN+rVV10, a gap as narrow as this crystal's is often half the real one, or less."]}, "run_times": {"this_property": ["r²SCAN+rVV10 finite-difference Γ-point phonons with their ground state (20 atoms, 144 k-points): 17 min on 16 vCPUs (AMD EPYC).", "r²SCAN DFPT permittivity and Born charges with their ground state (20 atoms, 144 k-points, further k-points of its own for the field's response): 3.2 min on 16 vCPUs (AMD EPYC).", "Together these used 5.3 vCPU-hours."]}}